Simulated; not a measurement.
{"material": "amorphous Be₂Nb₂O₇ on 4H-SiC", "family": "amorphous insulators on GaN and silicon carbide", "design": {"channel": "4H-SiC", "host": "Nb", "guest": "Be", "share": 0.5, "nitrogen": 0}, "what": "one periodic stack of amorphous Be₂Nb₂O₇ and 4H-SiC(0001), with two interfaces", "formula": "Be20Nb20C120H24O82Si120", "method": "Quenched from the melt with the learned potential PET-MAD, and partly relaxed in r²SCAN with the channel's inner planes held. The barriers use this stack's line-up, HSE06 edges for the channel, and dielectric-dependent PBE0 edges for the vibrating glass. The channel is two mirrored halves, whose backs are capped with hydrogen and face each other across a gap.", "check_against_measurements": {"summary": "Barriers for holes were compared with 18 photoemission values from three groups, mostly of simple oxides on GaN. A change of insulator within one group's values was 0.63 eV off, against 1.03 eV for predicting no change, but among the metal oxides alone it was hardly better than predicting no change. Barriers for electrons failed the same check (1.6 eV off, no better than no change), and oxynitrides, the interface's own dipole and the other properties are unchecked.", "properties": {"barrier for holes": {"bar": "missed, with an error in a change of 0.63 eV, where 0.5 was allowed and predicting no change gives 1.03", "least_change_taken_as_resolved": "0.65 eV"}}, "failed": {"barrier for electrons": "an error in a change of 1.63 eV, against a bar of 0.50 and 1.60 for predicting no change"}}, "known_limit": "Against 12 measured cases on GaN and SiC, ten of this method's conduction edges were within about 0.8 eV, as often high as low. MgO's was about 3 eV too low, and that of an oxide of Al and Ti 1.5 eV too high. So a change in the barrier for electrons between insulators was no better than predicting none.", "caveats": ["By our own rule, a cell is partly crystallised if its cations' strongest Bragg peak is over half a perfect crystal's. Glassy ones have 0.15 to 0.4 of it, and some lie between.", "The hybrid's gaps of these glasses can miss those of real films by about 2 eV either way. Silica's is 9.9 eV against a measured 8.9 (Afanas'ev and Stesmans, 2000), and MgO's barriers on GaN are 2.3 eV for holes and 0.1 for electrons, against a measured 1.2 and 2.8 (Supardan and colleagues, 2019)."], "quench_ps": 13.8, "partly_crystallised": false, "strongest_bragg_peak_of_the_cations": 0.264, "barriers_ev": {"electrons": -0.137, "holes": 2.557}, "r2scan_gap_at_one_k_point_ev": 1.27, "largest_force_left_ev_angstrom": 0.11, "structure_from_learned_potential": {"lattice_angstrom": [[9.228, 5.328, 0.0], [-9.228, 5.328, 0.0], [0.0, 0.0, 48.275]], "sites_fractional": [["Si", 0.9962, 0.4997, 0.568], ["Si", 0.1679, 0.8415, 0.5681], ["Si", 0.9988, 0.0013, 0.5677], ["Si", 0.1689, 0.3409, 0.5684], ["Si", 0.3361, 0.6666, 0.5655], ["Si", 0.3404, 0.1676, 0.5666], ["Si", 0.4976, 0.4931, 0.5691], ["Si", 0.6647, 0.8359, 0.5669], ["Si", 0.4966, 0.9971, 0.5648], ["Si", 0.6682, 0.3371, 0.5671], ["Si", 0.8324, 0.6675, 0.5689], ["Si", 0.8346, 0.1656, 0.5678], ["C", 0.1661, 0.6689, 0.5563], ["C", 0.3323, 0.9998, 0.5528], ["C", 0.1692, 0.1697, 0.5563], ["C", 0.3363, 0.5009, 0.554], ["C", 0.4997, 0.833, 0.5525], ["C", 0.5022, 0.3337, 0.5534], ["C", 0.6652, 0.6663, 0.5563], ["C", 0.8335, 0.9997, 0.5541], ["C", 0.6671, 0.1674, 0.5553], ["C", 0.8338, 0.5032, 0.5544], ["C", 0.9987, 0.8335, 0.5552], ["C", 0.9989, 0.3347, 0.5548], ["Si", 0.1661, 0.6671, 0.516], ["Si", 0.3327, 0.9999, 0.5147], ["Si", 0.1672, 0.1675, 0.5162], ["Si", 0.3343, 0.4998, 0.5154], ["Si", 0.5, 0.8329, 0.5144], ["Si", 0.5003, 0.3336, 0.5151], ["Si", 0.6662, 0.6662, 0.5163], ["Si", 0.8335, 0.9999, 0.5154], ["Si", 0.667, 0.1672, 0.5157], ["Si", 0.8333, 0.5008, 0.5155], ["Si", 0.9995, 0.8331, 0.5158], ["Si", 0.9997, 0.3336, 0.5158], ["C", 0.1667, 0.5, 0.5026], ["C", 0.3333, 0.8333, 0.5026], ["C", 0.1667, 1.0, 0.5026], ["C", 0.3333, 0.3333, 0.5026], ["C", 0.5, 0.6667, 0.5026], ["C", 0.5, 0.1667, 0.5026], ["C", 0.6667, 0.5, 0.5026], ["C", 0.8333, 0.8333, 0.5026], ["C", 0.6667, 1.0, 0.5026], ["C", 0.8333, 0.3333, 0.5026], ["C", 0.0, 0.6667, 0.5026], ["C", 0.0, 0.1667, 0.5026], ["Si", 0.1667, 0.5, 0.4634], ["Si", 0.3333, 0.8333, 0.4634], ["Si", 0.1667, 1.0, 0.4634], ["Si", 0.3333, 0.3333, 0.4634], ["Si", 0.5, 0.6667, 0.4634], ["Si", 0.5, 0.1667, 0.4634], ["Si", 0.6667, 0.5, 0.4634], ["Si", 0.8333, 0.8333, 0.4634], ["Si", 0.6667, 1.0, 0.4634], ["Si", 0.8333, 0.3333, 0.4634], ["Si", 0.0, 0.6667, 0.4634], ["Si", 0.0, 0.1667, 0.4634], ["C", 0.1667, 0.6667, 0.4503], ["C", 0.3333, 0.0, 0.4503], ["C", 0.1667, 0.1667, 0.4503], ["C", 0.3333, 0.5, 0.4503], ["C", 0.5, 0.8333, 0.4503], ["C", 0.5, 0.3333, 0.4503], ["C", 0.6667, 0.6667, 0.4503], ["C", 0.8333, 0.0, 0.4503], ["C", 0.6667, 0.1667, 0.4503], ["C", 0.8333, 0.5, 0.4503], ["C", 0.0, 0.8333, 0.4503], ["C", 0.0, 0.3333, 0.4503], ["Si", 0.1667, 0.6667, 0.4112], ["Si", 0.3333, 0.0, 0.4112], ["Si", 0.1667, 0.1667, 0.4112], ["Si", 0.3333, 0.5, 0.4112], ["Si", 0.5, 0.8333, 0.4112], ["Si", 0.5, 0.3333, 0.4112], ["Si", 0.6667, 0.6667, 0.4112], ["Si", 0.8333, 0.0, 0.4112], ["Si", 0.6667, 0.1667, 0.4112], ["Si", 0.8333, 0.5, 0.4112], ["Si", 0.0, 0.8333, 0.4112], ["Si", 0.0, 0.3333, 0.4112], ["C", 1.0, 0.5, 0.3983], ["C", 0.1667, 0.8333, 0.3983], ["C", 0.0, 0.0, 0.3983], ["C", 0.1667, 0.3333, 0.3983], ["C", 0.3333, 0.6667, 0.3983], ["C", 0.3333, 0.1667, 0.3983], ["C", 0.5, 0.5, 0.3983], ["C", 0.6667, 0.8333, 0.3983], ["C", 0.5, 1.0, 0.3983], ["C", 0.6667, 0.3333, 0.3983], ["C", 0.8333, 0.6667, 0.3983], ["C", 0.8333, 0.1667, 0.3983], ["Si", 1.0, 0.5, 0.359], ["Si", 0.1667, 0.8333, 0.359], ["Si", 0.0, 0.0, 0.359], ["Si", 0.1667, 0.3333, 0.359], ["Si", 0.3333, 0.6667, 0.359], ["Si", 0.3333, 0.1667, 0.359], ["Si", 0.5, 0.5, 0.359], ["Si", 0.6667, 0.8333, 0.359], ["Si", 0.5, 1.0, 0.359], ["Si", 0.6667, 0.3333, 0.359], ["Si", 0.8333, 0.6667, 0.359], ["Si", 0.8333, 0.1667, 0.359], ["C", 0.1667, 0.6667, 0.346], ["C", 0.3333, 0.0, 0.346], ["C", 0.1667, 0.1667, 0.346], ["C", 0.3333, 0.5, 0.346], ["C", 0.5, 0.8333, 0.346], ["C", 0.5, 0.3333, 0.346], ["C", 0.6667, 0.6667, 0.346], ["C", 0.8333, 0.0, 0.346], ["C", 0.6667, 0.1667, 0.346], ["C", 0.8333, 0.5, 0.346], ["C", 0.0, 0.8333, 0.346], ["C", 0.0, 0.3333, 0.346], ["H", 0.1667, 0.6667, 0.3238], ["H", 0.3333, 0.0, 0.3238], ["H", 0.1667, 0.1667, 0.3238], ["H", 0.3333, 0.5, 0.3238], ["H", 0.5, 0.8333, 0.3238], ["H", 0.5, 0.3333, 0.3238], ["H", 0.6667, 0.6667, 0.3238], ["H", 0.8333, 0.0, 0.3238], ["H", 0.6667, 0.1667, 0.3238], ["H", 0.8333, 0.5, 0.3238], ["H", 0.0, 0.8333, 0.3238], ["H", 0.0, 0.3333, 0.3238], ["Si", 0.9981, 0.5034, 0.0001], ["Si", 0.1685, 0.8362, 0.9986], ["Si", 0.9993, 0.0032, 0.9992], ["Si", 0.1669, 0.3386, 0.0], ["Si", 0.3364, 0.6737, 0.0005], ["Si", 0.3352, 0.1692, 0.0003], ["Si", 0.5019, 0.5049, 0.0009], ["Si", 0.6655, 0.8347, 0.0006], ["Si", 0.5004, 0.0052, 0.001], ["Si", 0.6676, 0.3406, 0.0003], ["Si", 0.8296, 0.6681, 0.9994], ["Si", 0.8317, 0.1727, 0.9985], ["C", 0.1667, 0.6687, 0.0126], ["C", 0.3329, 0.0027, 0.0134], ["C", 0.167, 0.1701, 0.0127], ["C", 0.3338, 0.5047, 0.0125], ["C", 0.5008, 0.8385, 0.0142], ["C", 0.4995, 0.3365, 0.0132], ["C", 0.6672, 0.6696, 0.0141], ["C", 0.8336, 0.005, 0.0118], ["C", 0.6667, 0.1714, 0.0128], ["C", 0.8342, 0.5053, 0.0136], ["C", 0.9999, 0.8355, 0.0113], ["C", 0.9994, 0.3362, 0.0126], ["Si", 0.1666, 0.6671, 0.0519], ["Si", 0.333, 0.0003, 0.0522], ["Si", 0.1666, 0.167, 0.0519], ["Si", 0.3333, 0.5009, 0.052], ["Si", 0.5001, 0.8342, 0.0525], ["Si", 0.5, 0.3337, 0.0522], ["Si", 0.667, 0.667, 0.0525], ["Si", 0.8336, 0.0013, 0.0516], ["Si", 0.6668, 0.1673, 0.052], ["Si", 0.8336, 0.5012, 0.0522], ["Si", 0.0, 0.8336, 0.0514], ["Si", 0.9997, 0.3335, 0.0519], ["C", 0.1667, 0.5, 0.0651], ["C", 0.3333, 0.8333, 0.0651], ["C", 0.1667, 1.0, 0.0651], ["C", 0.3333, 0.3333, 0.0651], ["C", 0.5, 0.6667, 0.0651], ["C", 0.5, 0.1667, 0.0651], ["C", 0.6667, 0.5, 0.0651], ["C", 0.8333, 0.8333, 0.0651], ["C", 0.6667, 1.0, 0.0651], ["C", 0.8333, 0.3333, 0.0651], ["C", 0.0, 0.6667, 0.0651], ["C", 0.0, 0.1667, 0.0651], ["Si", 0.1667, 0.5, 0.1043], ["Si", 0.3333, 0.8333, 0.1043], ["Si", 0.1667, 1.0, 0.1043], ["Si", 0.3333, 0.3333, 0.1043], ["Si", 0.5, 0.6667, 0.1043], ["Si", 0.5, 0.1667, 0.1043], ["Si", 0.6667, 0.5, 0.1043], ["Si", 0.8333, 0.8333, 0.1043], ["Si", 0.6667, 1.0, 0.1043], ["Si", 0.8333, 0.3333, 0.1043], ["Si", 0.0, 0.6667, 0.1043], ["Si", 0.0, 0.1667, 0.1043], ["C", 0.1667, 0.6667, 0.1174], ["C", 0.3333, 0.0, 0.1174], ["C", 0.1667, 0.1667, 0.1174], ["C", 0.3333, 0.5, 0.1174], ["C", 0.5, 0.8333, 0.1174], ["C", 0.5, 0.3333, 0.1174], ["C", 0.6667, 0.6667, 0.1174], ["C", 0.8333, 0.0, 0.1174], ["C", 0.6667, 0.1667, 0.1174], ["C", 0.8333, 0.5, 0.1174], ["C", 0.0, 0.8333, 0.1174], ["C", 0.0, 0.3333, 0.1174], ["Si", 0.1667, 0.6667, 0.1565], ["Si", 0.3333, 0.0, 0.1565], ["Si", 0.1667, 0.1667, 0.1565], ["Si", 0.3333, 0.5, 0.1565], ["Si", 0.5, 0.8333, 0.1565], ["Si", 0.5, 0.3333, 0.1565], ["Si", 0.6667, 0.6667, 0.1565], ["Si", 0.8333, 0.0, 0.1565], ["Si", 0.6667, 0.1667, 0.1565], ["Si", 0.8333, 0.5, 0.1565], ["Si", 0.0, 0.8333, 0.1565], ["Si", 0.0, 0.3333, 0.1565], ["C", 1.0, 0.5, 0.1694], ["C", 0.1667, 0.8333, 0.1694], ["C", 0.0, 0.0, 0.1694], ["C", 0.1667, 0.3333, 0.1694], ["C", 0.3333, 0.6667, 0.1694], ["C", 0.3333, 0.1667, 0.1694], ["C", 0.5, 0.5, 0.1694], ["C", 0.6667, 0.8333, 0.1694], ["C", 0.5, 1.0, 0.1694], ["C", 0.6667, 0.3333, 0.1694], ["C", 0.8333, 0.6667, 0.1694], ["C", 0.8333, 0.1667, 0.1694], ["Si", 1.0, 0.5, 0.2086], ["Si", 0.1667, 0.8333, 0.2086], ["Si", 0.0, 0.0, 0.2086], ["Si", 0.1667, 0.3333, 0.2086], ["Si", 0.3333, 0.6667, 0.2086], ["Si", 0.3333, 0.1667, 0.2086], ["Si", 0.5, 0.5, 0.2086], ["Si", 0.6667, 0.8333, 0.2086], ["Si", 0.5, 1.0, 0.2086], ["Si", 0.6667, 0.3333, 0.2086], ["Si", 0.8333, 0.6667, 0.2086], ["Si", 0.8333, 0.1667, 0.2086], ["C", 0.1667, 0.6667, 0.2217], ["C", 0.3333, 0.0, 0.2217], ["C", 0.1667, 0.1667, 0.2217], ["C", 0.3333, 0.5, 0.2217], ["C", 0.5, 0.8333, 0.2217], ["C", 0.5, 0.3333, 0.2217], ["C", 0.6667, 0.6667, 0.2217], ["C", 0.8333, 0.0, 0.2217], ["C", 0.6667, 0.1667, 0.2217], ["C", 0.8333, 0.5, 0.2217], ["C", 0.0, 0.8333, 0.2217], ["C", 0.0, 0.3333, 0.2217], ["H", 0.1667, 0.6667, 0.2439], ["H", 0.3333, 0.0, 0.2439], ["H", 0.1667, 0.1667, 0.2439], ["H", 0.3333, 0.5, 0.2439], ["H", 0.5, 0.8333, 0.2439], ["H", 0.5, 0.3333, 0.2439], ["H", 0.6667, 0.6667, 0.2439], ["H", 0.8333, 0.0, 0.2439], ["H", 0.6667, 0.1667, 0.2439], ["H", 0.8333, 0.5, 0.2439], ["H", 0.0, 0.8333, 0.2439], ["H", 0.0, 0.3333, 0.2439], ["O", 0.8407, 0.1529, 0.601], ["O", 0.5846, 0.281, 0.7996], ["O", 0.4027, 0.0073, 0.6438], ["Be", 0.4917, 0.8313, 0.6063], ["O", 0.6268, 0.6841, 0.9154], ["O", 0.8243, 0.1927, 0.9646], ["Nb", 0.5576, 0.7911, 0.8912], ["Be", 0.3348, 0.8415, 0.9591], ["O", 0.9449, 0.4891, 0.7277], ["Nb", 0.8369, 0.0274, 0.6315], ["Nb", 0.0492, 0.6563, 0.6951], ["O", 0.8063, 0.6598, 0.9655], ["Be", 0.9976, 0.4077, 0.8806], ["Be", 0.6528, 0.102, 0.7168], ["O", 0.1685, 0.3363, 0.9656], ["O", 0.9934, 0.9521, 0.7494], ["O", 0.991, 0.1436, 0.6522], ["Be", 0.3442, 0.0198, 0.863], ["Nb", 0.9909, 0.3353, 0.7201], ["Nb", 0.5602, 0.2803, 0.9014], ["O", 0.3813, 0.7273, 0.8218], ["O", 0.9822, 0.4042, 0.8064], ["O", 0.9508, 0.269, 0.8618], ["Be", 0.22, 0.7011, 0.8738], ["O", 0.5508, 0.1266, 0.696], ["Be", 0.5316, 0.4984, 0.8562], ["O", 0.7013, 0.2699, 0.8707], ["O", 0.1715, 0.2814, 0.8273], ["O", 0.6435, 0.8502, 0.6003], ["O", 0.1944, 0.8369, 0.9656], ["O", 0.1085, 0.7027, 0.8155], ["Nb", 0.1738, 0.1769, 0.948], ["O", 0.9793, 0.6189, 0.6576], ["Be", 0.9678, 0.87, 0.7219], ["O", 0.4846, 0.0222, 0.8462], ["O", 0.8323, 0.6623, 0.6036], ["O", 0.242, 0.8458, 0.8607], ["O", 0.5146, 0.287, 0.645], ["O", 0.0767, 0.5588, 0.8653], ["O", 0.7649, 0.1314, 0.8222], ["O", 0.614, 0.4373, 0.8718], ["O", 0.4685, 0.9625, 0.5983], ["O", 0.8218, 0.5502, 0.7709], ["O", 0.1623, 0.172, 0.9126], ["O", 0.1385, 0.5282, 0.6983], ["Nb", 0.5759, 0.1364, 0.6576], ["Nb", 0.262, 0.4749, 0.6758], ["Be", 0.5141, 0.7798, 0.9527], ["O", 0.6744, 0.0352, 0.6491], ["O", 0.5173, 0.8705, 0.9275], ["O", 0.509, 0.5142, 0.9671], ["Nb", 0.9749, 0.2506, 0.8247], ["O", 0.4012, 0.1213, 0.8888], ["Be", 0.0984, 0.9562, 0.6177], ["O", 0.299, 0.1467, 0.6984], ["O", 0.4845, 0.9928, 0.9668], ["O", 0.3879, 0.9701, 0.7902], ["O", 0.8355, 0.4922, 0.8334], ["O", 0.0091, 0.0159, 0.965], ["O", 0.3549, 0.6749, 0.6], ["O", 0.487, 0.3746, 0.9226], ["Be", 0.8858, 0.5818, 0.7421], ["Nb", 0.7848, 0.402, 0.7948], ["O", 0.1774, 0.3779, 0.6007], ["O", 0.3309, 0.1681, 0.966], ["Nb", 0.8369, 0.3546, 0.9414], ["O", 0.2255, 0.5441, 0.6449], ["O", 0.9548, 0.0836, 0.7991], ["O", 0.4889, 0.4572, 0.602], ["O", 0.4694, 0.4185, 0.8282], ["Be", 0.4534, 0.2029, 0.7115], ["O", 0.1176, 0.292, 0.6973], ["Nb", 0.1414, 0.1093, 0.6769], ["O", 0.7049, 0.5624, 0.6482], ["Nb", 0.0644, 0.1192, 0.7686], ["O", 0.9741, 0.4992, 0.6022], ["O", 0.8002, 0.8447, 0.6416], ["O", 0.6927, 0.0065, 0.8914], ["Nb", 0.5242, 0.4381, 0.6686], ["O", 0.9811, 0.4909, 0.9661], ["O", 0.3758, 0.1612, 0.5999], ["Be", 0.7266, 0.4128, 0.8569], ["O", 0.7645, 0.2614, 0.7688], ["O", 0.3069, 0.3351, 0.6602], ["O", 0.0476, 0.2731, 0.7516], ["O", 0.2568, 0.1908, 0.7799], ["O", 0.6681, 0.353, 0.601], ["Nb", 0.5445, 0.1211, 0.7687], ["O", 0.6168, 0.8696, 0.8513], ["Be", 0.5737, 0.0287, 0.9383], ["Nb", 0.6711, 0.0816, 0.8574], ["O", 0.4709, 0.1912, 0.7437], ["O", 0.9505, 0.3787, 0.9112], ["O", 0.6522, 0.8233, 0.9676], ["O", 0.7754, 0.3264, 0.6496], ["O", 0.5914, 0.0201, 0.7434], ["O", 0.8175, 0.1923, 0.7088], ["O", 0.9927, 0.9938, 0.6018], ["Be", 0.3516, 0.003, 0.6131], ["O", 0.1817, 0.8857, 0.6017], ["O", 0.5603, 0.3777, 0.7001], ["O", 0.7608, 0.4723, 0.9206], ["O", 0.2889, 0.0836, 0.8373], ["O", 0.9315, 0.708, 0.7204], ["Nb", 0.6518, 0.5541, 0.939], ["O", 0.1512, 0.0127, 0.6463], ["O", 0.677, 0.3598, 0.9671], ["O", 0.356, 0.705, 0.9664], ["O", 0.637, 0.1834, 0.9251], ["O", 0.3625, 0.72, 0.8867], ["O", 0.9943, 0.9607, 0.6961], ["Be", 0.2505, 0.5224, 0.6148], ["Nb", 0.8433, 0.4921, 0.6302], ["Be", 0.4992, 0.724, 0.8399], ["O", 0.4631, 0.5802, 0.6817], ["Be", 0.0101, 0.5777, 0.8371], ["O", 0.5136, 0.6258, 0.8617], ["Nb", 0.3207, 0.2441, 0.8183], ["Be", 0.7643, 0.7022, 0.6295], ["O", 0.2079, 0.8163, 0.6955], ["Nb", 0.2979, 0.8403, 0.8215], ["Be", 0.5019, 0.3184, 0.6122]]}, "structure_after_r2scan": {"lattice_angstrom": [[9.228, 5.328, 0.0], [-9.228, 5.328, 0.0], [0.0, 0.0, 48.275]], "sites_fractional": [["Si", 0.9966, 0.4969, 0.5677], ["Si", 0.1681, 0.8389, 0.5676], ["Si", 0.9986, 0.9988, 0.5677], ["Si", 0.1689, 0.3388, 0.5686], ["Si", 0.3358, 0.6645, 0.5659], ["Si", 0.3393, 0.1648, 0.5667], ["Si", 0.4976, 0.4909, 0.5695], ["Si", 0.6651, 0.8338, 0.567], ["Si", 0.4972, 0.9958, 0.5649], ["Si", 0.6682, 0.3345, 0.5669], ["Si", 0.8334, 0.6649, 0.5689], ["Si", 0.8354, 0.163, 0.5681], ["C", 0.1662, 0.667, 0.5564], ["C", 0.3328, 0.9982, 0.5528], ["C", 0.1687, 0.1676, 0.5565], ["C", 0.3365, 0.4992, 0.5542], ["C", 0.4996, 0.8311, 0.5527], ["C", 0.5017, 0.3316, 0.5536], ["C", 0.6655, 0.6642, 0.5567], ["C", 0.8336, 0.9977, 0.5542], ["C", 0.6678, 0.1655, 0.5555], ["C", 0.8341, 0.5009, 0.5545], ["C", 0.9988, 0.8316, 0.5551], ["C", 0.9991, 0.3323, 0.5549], ["Si", 0.1662, 0.6667, 0.5159], ["Si", 0.3329, 0.9997, 0.5146], ["Si", 0.1671, 0.1672, 0.5162], ["Si", 0.3344, 0.4996, 0.5155], ["Si", 0.4999, 0.8325, 0.5145], ["Si", 0.5001, 0.3332, 0.5152], ["Si", 0.6662, 0.6658, 0.5163], ["Si", 0.8335, 0.9995, 0.5154], ["Si", 0.6671, 0.1668, 0.5157], ["Si", 0.8333, 0.5003, 0.5155], ["Si", 0.9994, 0.8327, 0.5158], ["Si", 0.9996, 0.333, 0.5158], ["C", 0.1667, 0.5, 0.5026], ["C", 0.3333, 0.8333, 0.5026], ["C", 0.1667, 1.0, 0.5026], ["C", 0.3333, 0.3333, 0.5026], ["C", 0.5, 0.6667, 0.5026], ["C", 0.5, 0.1667, 0.5026], ["C", 0.6667, 0.5, 0.5026], ["C", 0.8333, 0.8333, 0.5026], ["C", 0.6667, 1.0, 0.5026], ["C", 0.8333, 0.3333, 0.5026], ["C", 0.0, 0.6667, 0.5026], ["C", 0.0, 0.1667, 0.5026], ["Si", 0.1667, 0.5, 0.4634], ["Si", 0.3333, 0.8333, 0.4634], ["Si", 0.1667, 1.0, 0.4634], ["Si", 0.3333, 0.3333, 0.4634], ["Si", 0.5, 0.6667, 0.4634], ["Si", 0.5, 0.1667, 0.4634], ["Si", 0.6667, 0.5, 0.4634], ["Si", 0.8333, 0.8333, 0.4634], ["Si", 0.6667, 1.0, 0.4634], ["Si", 0.8333, 0.3333, 0.4634], ["Si", 0.0, 0.6667, 0.4634], ["Si", 0.0, 0.1667, 0.4634], ["C", 0.1667, 0.6667, 0.4503], ["C", 0.3333, 0.0, 0.4503], ["C", 0.1667, 0.1667, 0.4503], ["C", 0.3333, 0.5, 0.4503], ["C", 0.5, 0.8333, 0.4503], ["C", 0.5, 0.3333, 0.4503], ["C", 0.6667, 0.6667, 0.4503], ["C", 0.8333, 0.0, 0.4503], ["C", 0.6667, 0.1667, 0.4503], ["C", 0.8333, 0.5, 0.4503], ["C", 0.0, 0.8333, 0.4503], ["C", 0.0, 0.3333, 0.4503], ["Si", 0.1667, 0.6667, 0.4112], ["Si", 0.3333, 0.0, 0.4112], ["Si", 0.1667, 0.1667, 0.4112], ["Si", 0.3333, 0.5, 0.4112], ["Si", 0.5, 0.8333, 0.4112], ["Si", 0.5, 0.3333, 0.4112], ["Si", 0.6667, 0.6667, 0.4112], ["Si", 0.8333, 0.0, 0.4112], ["Si", 0.6667, 0.1667, 0.4112], ["Si", 0.8333, 0.5, 0.4112], ["Si", 0.0, 0.8333, 0.4112], ["Si", 0.0, 0.3333, 0.4112], ["C", 1.0, 0.5, 0.3983], ["C", 0.1667, 0.8333, 0.3983], ["C", 0.0, 0.0, 0.3983], ["C", 0.1667, 0.3333, 0.3983], ["C", 0.3333, 0.6667, 0.3983], ["C", 0.3333, 0.1667, 0.3983], ["C", 0.5, 0.5, 0.3983], ["C", 0.6667, 0.8333, 0.3983], ["C", 0.5, 1.0, 0.3983], ["C", 0.6667, 0.3333, 0.3983], ["C", 0.8333, 0.6667, 0.3983], ["C", 0.8333, 0.1667, 0.3983], ["Si", 1.0, 0.5, 0.359], ["Si", 0.1667, 0.8333, 0.359], ["Si", 0.0, 0.0, 0.359], ["Si", 0.1667, 0.3333, 0.359], ["Si", 0.3333, 0.6667, 0.359], ["Si", 0.3333, 0.1667, 0.359], ["Si", 0.5, 0.5, 0.359], ["Si", 0.6667, 0.8333, 0.359], ["Si", 0.5, 1.0, 0.359], ["Si", 0.6667, 0.3333, 0.359], ["Si", 0.8333, 0.6667, 0.359], ["Si", 0.8333, 0.1667, 0.359], ["C", 0.1667, 0.6667, 0.346], ["C", 0.3333, 0.0, 0.346], ["C", 0.1667, 0.1667, 0.346], ["C", 0.3333, 0.5, 0.346], ["C", 0.5, 0.8333, 0.346], ["C", 0.5, 0.3333, 0.346], ["C", 0.6667, 0.6667, 0.346], ["C", 0.8333, 0.0, 0.346], ["C", 0.6667, 0.1667, 0.346], ["C", 0.8333, 0.5, 0.346], ["C", 0.0, 0.8333, 0.346], ["C", 0.0, 0.3333, 0.346], ["H", 0.1667, 0.6667, 0.3238], ["H", 0.3333, 0.0, 0.3238], ["H", 0.1667, 0.1667, 0.3238], ["H", 0.3333, 0.5, 0.3238], ["H", 0.5, 0.8333, 0.3238], ["H", 0.5, 0.3333, 0.3238], ["H", 0.6667, 0.6667, 0.3238], ["H", 0.8333, 0.0, 0.3238], ["H", 0.6667, 0.1667, 0.3238], ["H", 0.8333, 0.5, 0.3238], ["H", 0.0, 0.8333, 0.3238], ["H", 0.0, 0.3333, 0.3238], ["Si", 0.9975, 0.5004, 0.0003], ["Si", 0.1676, 0.833, 0.9989], ["Si", 0.998, 0.0001, 0.9996], ["Si", 0.1659, 0.3353, 0.0001], ["Si", 0.3349, 0.6698, 0.0012], ["Si", 0.3337, 0.1659, 0.0007], ["Si", 0.5003, 0.5006, 0.0012], ["Si", 0.6645, 0.8325, 0.0009], ["Si", 0.499, 0.0013, 0.001], ["Si", 0.6668, 0.3373, 0.0001], ["Si", 0.8283, 0.665, 0.9994], ["Si", 0.8316, 0.1697, 0.9991], ["C", 0.1653, 0.6657, 0.0128], ["C", 0.3321, 0.9999, 0.0134], ["C", 0.1659, 0.1673, 0.013], ["C", 0.333, 0.5014, 0.0127], ["C", 0.4999, 0.8357, 0.0144], ["C", 0.499, 0.3333, 0.0133], ["C", 0.6661, 0.6669, 0.0139], ["C", 0.8327, 0.0023, 0.0121], ["C", 0.6657, 0.1686, 0.0126], ["C", 0.8333, 0.5025, 0.0134], ["C", 0.9987, 0.8325, 0.0112], ["C", 0.9992, 0.334, 0.0127], ["Si", 0.1662, 0.6664, 0.052], ["Si", 0.333, 0.9998, 0.0522], ["Si", 0.1663, 0.1666, 0.052], ["Si", 0.3332, 0.5003, 0.0521], ["Si", 0.5, 0.8338, 0.0526], ["Si", 0.5, 0.3331, 0.0522], ["Si", 0.6668, 0.6665, 0.0524], ["Si", 0.8333, 0.0008, 0.0517], ["Si", 0.6664, 0.1668, 0.0519], ["Si", 0.8333, 0.5007, 0.0521], ["Si", 0.9998, 0.8328, 0.0514], ["Si", 0.9997, 0.3332, 0.0519], ["C", 0.1667, 0.5, 0.0651], ["C", 0.3333, 0.8333, 0.0651], ["C", 0.1667, 1.0, 0.0651], ["C", 0.3333, 0.3333, 0.0651], ["C", 0.5, 0.6667, 0.0651], ["C", 0.5, 0.1667, 0.0651], ["C", 0.6667, 0.5, 0.0651], ["C", 0.8333, 0.8333, 0.0651], ["C", 0.6667, 1.0, 0.0651], ["C", 0.8333, 0.3333, 0.0651], ["C", 0.0, 0.6667, 0.0651], ["C", 0.0, 0.1667, 0.0651], ["Si", 0.1667, 0.5, 0.1043], ["Si", 0.3333, 0.8333, 0.1043], ["Si", 0.1667, 1.0, 0.1043], ["Si", 0.3333, 0.3333, 0.1043], ["Si", 0.5, 0.6667, 0.1043], ["Si", 0.5, 0.1667, 0.1043], ["Si", 0.6667, 0.5, 0.1043], ["Si", 0.8333, 0.8333, 0.1043], ["Si", 0.6667, 1.0, 0.1043], ["Si", 0.8333, 0.3333, 0.1043], ["Si", 0.0, 0.6667, 0.1043], ["Si", 0.0, 0.1667, 0.1043], ["C", 0.1667, 0.6667, 0.1174], ["C", 0.3333, 0.0, 0.1174], ["C", 0.1667, 0.1667, 0.1174], ["C", 0.3333, 0.5, 0.1174], ["C", 0.5, 0.8333, 0.1174], ["C", 0.5, 0.3333, 0.1174], ["C", 0.6667, 0.6667, 0.1174], ["C", 0.8333, 0.0, 0.1174], ["C", 0.6667, 0.1667, 0.1174], ["C", 0.8333, 0.5, 0.1174], ["C", 0.0, 0.8333, 0.1174], ["C", 0.0, 0.3333, 0.1174], ["Si", 0.1667, 0.6667, 0.1565], ["Si", 0.3333, 0.0, 0.1565], ["Si", 0.1667, 0.1667, 0.1565], ["Si", 0.3333, 0.5, 0.1565], ["Si", 0.5, 0.8333, 0.1565], ["Si", 0.5, 0.3333, 0.1565], ["Si", 0.6667, 0.6667, 0.1565], ["Si", 0.8333, 0.0, 0.1565], ["Si", 0.6667, 0.1667, 0.1565], ["Si", 0.8333, 0.5, 0.1565], ["Si", 0.0, 0.8333, 0.1565], ["Si", 0.0, 0.3333, 0.1565], ["C", 1.0, 0.5, 0.1694], ["C", 0.1667, 0.8333, 0.1694], ["C", 0.0, 0.0, 0.1694], ["C", 0.1667, 0.3333, 0.1694], ["C", 0.3333, 0.6667, 0.1694], ["C", 0.3333, 0.1667, 0.1694], ["C", 0.5, 0.5, 0.1694], ["C", 0.6667, 0.8333, 0.1694], ["C", 0.5, 1.0, 0.1694], ["C", 0.6667, 0.3333, 0.1694], ["C", 0.8333, 0.6667, 0.1694], ["C", 0.8333, 0.1667, 0.1694], ["Si", 1.0, 0.5, 0.2086], ["Si", 0.1667, 0.8333, 0.2086], ["Si", 0.0, 0.0, 0.2086], ["Si", 0.1667, 0.3333, 0.2086], ["Si", 0.3333, 0.6667, 0.2086], ["Si", 0.3333, 0.1667, 0.2086], ["Si", 0.5, 0.5, 0.2086], ["Si", 0.6667, 0.8333, 0.2086], ["Si", 0.5, 1.0, 0.2086], ["Si", 0.6667, 0.3333, 0.2086], ["Si", 0.8333, 0.6667, 0.2086], ["Si", 0.8333, 0.1667, 0.2086], ["C", 0.1667, 0.6667, 0.2217], ["C", 0.3333, 0.0, 0.2217], ["C", 0.1667, 0.1667, 0.2217], ["C", 0.3333, 0.5, 0.2217], ["C", 0.5, 0.8333, 0.2217], ["C", 0.5, 0.3333, 0.2217], ["C", 0.6667, 0.6667, 0.2217], ["C", 0.8333, 0.0, 0.2217], ["C", 0.6667, 0.1667, 0.2217], ["C", 0.8333, 0.5, 0.2217], ["C", 0.0, 0.8333, 0.2217], ["C", 0.0, 0.3333, 0.2217], ["H", 0.1667, 0.6667, 0.2439], ["H", 0.3333, 0.0, 0.2439], ["H", 0.1667, 0.1667, 0.2439], ["H", 0.3333, 0.5, 0.2439], ["H", 0.5, 0.8333, 0.2439], ["H", 0.5, 0.3333, 0.2439], ["H", 0.6667, 0.6667, 0.2439], ["H", 0.8333, 0.0, 0.2439], ["H", 0.6667, 0.1667, 0.2439], ["H", 0.8333, 0.5, 0.2439], ["H", 0.0, 0.8333, 0.2439], ["H", 0.0, 0.3333, 0.2439], ["O", 0.8432, 0.1482, 0.6015], ["O", 0.5611, 0.2586, 0.7987], ["O", 0.3973, 0.9947, 0.6437], ["Be", 0.4925, 0.83, 0.6062], ["O", 0.6123, 0.6606, 0.9167], ["O", 0.8268, 0.189, 0.9651], ["Nb", 0.5352, 0.7623, 0.8927], ["Be", 0.3314, 0.8329, 0.9591], ["O", 0.9369, 0.4501, 0.728], ["Nb", 0.8367, 0.0158, 0.6309], ["Nb", 0.0481, 0.6253, 0.696], ["O", 0.8024, 0.6513, 0.9652], ["Be", 0.0152, 0.4157, 0.8816], ["Be", 0.6478, 0.0729, 0.7153], ["O", 0.1675, 0.3312, 0.9658], ["O", 0.0009, 0.9217, 0.7524], ["O", 0.985, 0.1242, 0.6537], ["Be", 0.357, 0.0161, 0.8588], ["Nb", 0.9904, 0.3005, 0.7207], ["Nb", 0.56, 0.2585, 0.9016], ["O", 0.3582, 0.6826, 0.8226], ["O", 0.962, 0.3657, 0.8049], ["O", 0.0315, 0.3109, 0.8607], ["Be", 0.2076, 0.7045, 0.8742], ["O", 0.5555, 0.1112, 0.6951], ["Be", 0.5298, 0.4806, 0.8568], ["O", 0.7039, 0.2403, 0.8689], ["O", 0.2049, 0.299, 0.8161], ["O", 0.6444, 0.8487, 0.6005], ["O", 0.1927, 0.8307, 0.9658], ["O", 0.0946, 0.6775, 0.8153], ["Nb", 0.1707, 0.1696, 0.9485], ["O", 0.9748, 0.5938, 0.6586], ["Be", 0.9766, 0.8433, 0.7245], ["O", 0.4817, 0.9992, 0.8396], ["O", 0.8367, 0.6565, 0.6037], ["O", 0.2399, 0.8439, 0.8571], ["O", 0.5142, 0.2742, 0.6444], ["O", 0.0603, 0.566, 0.8674], ["O", 0.8035, 0.0991, 0.8309], ["O", 0.606, 0.4061, 0.8706], ["O", 0.4696, 0.9617, 0.5986], ["O", 0.8151, 0.5087, 0.7706], ["O", 0.1614, 0.161, 0.9131], ["O", 0.136, 0.4969, 0.6997], ["Nb", 0.5739, 0.1216, 0.6564], ["Nb", 0.2626, 0.4543, 0.6757], ["Be", 0.5107, 0.7689, 0.9536], ["O", 0.6707, 0.0188, 0.6486], ["O", 0.5097, 0.855, 0.9279], ["O", 0.5062, 0.5021, 0.9672], ["Nb", 0.0099, 0.2485, 0.8253], ["O", 0.4136, 0.0918, 0.8876], ["Be", 0.0937, 0.9443, 0.6173], ["O", 0.3022, 0.127, 0.6972], ["O", 0.4825, 0.9842, 0.9667], ["O", 0.3664, 0.9288, 0.7872], ["O", 0.8237, 0.4655, 0.8327], ["O", 0.006, 0.0098, 0.9654], ["O", 0.3553, 0.6728, 0.6006], ["O", 0.4845, 0.3471, 0.9231], ["Be", 0.8835, 0.5458, 0.7422], ["Nb", 0.7719, 0.3665, 0.7957], ["O", 0.1778, 0.3741, 0.6011], ["O", 0.328, 0.1623, 0.9665], ["Nb", 0.8413, 0.3478, 0.9416], ["O", 0.2302, 0.5331, 0.6458], ["O", 0.9795, 0.0602, 0.8025], ["O", 0.4896, 0.4542, 0.6026], ["O", 0.496, 0.4412, 0.8255], ["Be", 0.4577, 0.1852, 0.7098], ["O", 0.1219, 0.2656, 0.6978], ["Nb", 0.1367, 0.0853, 0.678], ["O", 0.7072, 0.5518, 0.6481], ["Nb", 0.0762, 0.0937, 0.7705], ["O", 0.976, 0.4919, 0.6022], ["O", 0.797, 0.8325, 0.6413], ["O", 0.6811, 0.9776, 0.8912], ["Nb", 0.526, 0.4249, 0.6681], ["O", 0.9806, 0.4868, 0.9662], ["O", 0.3734, 0.1565, 0.6001], ["Be", 0.7193, 0.3805, 0.8565], ["O", 0.7348, 0.2004, 0.7749], ["O", 0.3078, 0.3181, 0.6598], ["O", 0.0425, 0.2398, 0.7527], ["O", 0.2719, 0.163, 0.7775], ["O", 0.6676, 0.3493, 0.601], ["Nb", 0.5255, 0.0829, 0.767], ["O", 0.5873, 0.8263, 0.8526], ["Be", 0.5717, 0.0153, 0.9387], ["Nb", 0.6597, 0.0455, 0.8569], ["O", 0.4773, 0.1758, 0.7419], ["O", 0.9541, 0.3696, 0.9112], ["O", 0.6512, 0.822, 0.9679], ["O", 0.7722, 0.309, 0.6481], ["O", 0.5727, 0.9862, 0.7411], ["O", 0.8151, 0.156, 0.7103], ["O", 0.99, 0.9868, 0.602], ["Be", 0.3486, 0.9971, 0.6128], ["O", 0.1809, 0.8802, 0.6014], ["O", 0.563, 0.3613, 0.699], ["O", 0.7588, 0.4572, 0.9197], ["O", 0.3211, 0.1191, 0.8383], ["O", 0.9363, 0.679, 0.7223], ["Nb", 0.6483, 0.5343, 0.9398], ["O", 0.1426, 0.9933, 0.6465], ["O", 0.6776, 0.3555, 0.9666], ["O", 0.3531, 0.6975, 0.967], ["O", 0.6426, 0.1696, 0.9254], ["O", 0.3437, 0.7105, 0.8875], ["O", 1.0, 0.9351, 0.6987], ["Be", 0.2537, 0.519, 0.615], ["Nb", 0.8431, 0.4792, 0.6297], ["Be", 0.4686, 0.6757, 0.8424], ["O", 0.4616, 0.5603, 0.6827], ["Be", 0.9955, 0.5703, 0.8384], ["O", 0.4803, 0.5835, 0.8663], ["Nb", 0.3664, 0.2591, 0.8134], ["Be", 0.7655, 0.6907, 0.6293], ["O", 0.206, 0.786, 0.6968], ["Nb", 0.2891, 0.8071, 0.8196], ["Be", 0.5008, 0.3126, 0.6119]]}, "definitions": "The barrier for holes is the channel's valence edge less the insulator's, and that for electrons is the insulator's conduction edge less the channel's. By our own rule, the glass's valence edge passes over one filled level for every 20 anions, which in oxides usually puts it 0.2 to 0.7 eV under the highest, and with nitrogen can put it further. Its conduction edge passes over up to as many empty levels that are spread over fewer than ten atoms.", "run_times": ["r²SCAN and HSE06 on the channel's crystal (8 atoms): 8 s on 16 vCPUs (Intel Xeon).", "melt, quench and vibrations of the glass with PET-MAD, 6 runs (110 atoms): 2,568 to 3,094 s each on 4 vCPUs (AMD EPYC).", "r²SCAN relaxation of the glass in the DFT code, 6 runs (110 atoms): 156 to 408 s each on 16 vCPUs (AMD EPYC, Intel Xeon).", "levels of the glass in the DFT code, once with HSE06 and twice with dielectric-dependent PBE0, 6 runs (110 atoms): 236 to 438 s each on 16 vCPUs (AMD EPYC, Intel Xeon).", "melt and quench of the insulator on the channel with PET-MAD, 10 runs (290 atoms): 595 to 2,209 s each on 16 vCPUs (AMD EPYC, Intel Xeon).", "r²SCAN relaxation of the stack in the DFT code, 10 runs (386 atoms): 203 to 293 s each on 16 vCPUs (Intel Xeon)."]}